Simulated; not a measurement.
{"formula": "NaMg(SO4)2", "space_group": "P-3m1", "property": "band gap", "method": {"name": "HSE06, without phonons or spin–orbit coupling", "program": "dft", "known_error": "In our tests HSE06 and r²SCAN disagreed on which magnets are half-metals, as on Co₂MnSi and Co₂FeSi, and we have no test of one spin's gap against measurement."}, "notes": ["HSE06 exaggerates a metal's splitting of the spins, and can make a half-metal of one that really has no such gap, or no moments.", "The calculation keeps the crystal's symmetry, so it could miss a gap that needs orbitals or charges to order, or atoms to pair.", "The remaining notes are on the crystal's structure and ground state.", "Without a U, r²SCAN can turn an insulating oxide or halide with moments into a metal.", "r²SCAN can give a metal moments that are too large, or that the real one lacks, and can choose the wrong order."], "structure": {"cell": {"a": 5.16, "c": 6.607}, "sites": [["Na", "1a", 0, 0, 0], ["Mg", "1b", 0, 0, 0.5], ["S", "2d", "1/3", "2/3", 0.235], ["O", "2d", "1/3", "2/3", 0.0128], ["O", "6i", 0.1776, 0.8224, 0.3076]], "relaxed_in": "r²SCAN", "starting_structure": "a calculated one from the Alexandria database"}, "values": {"band_gap_eV": 0.0, "gap_of_one_spin_eV": 8.02, "sizes_of_the_largest_moments_within_atomic_spheres_μB": {"O": 0.19}}, "ground_state": {"method": "r²SCAN", "program": "dft", "energy_above_hull_meV_per_atom": 96, "band_gap_eV": 0.0, "magnetic_order": "ferromagnetic"}, "notes_on_the_results": {"notes": ["It is a half-metal in HSE06: the majority spin has a gap of 8.02 eV, with the Fermi level about 0.3 eV above the gap's lower edge.", "In r²SCAN it is a half-metal too.", "The remaining notes are on the crystal's structure and ground state.", "The ground state's Fermi level lies about 0.2 eV below a gap of about 6.6 eV, with 1 hole between them for every 12 atoms."]}, "run_times": {"this_property": ["HSE06 single point with band energies (12 atoms, 108 k-points, bands at 3 k-points, spin-polarised): 95 s on 16 vCPUs (Intel Xeon)."]}}